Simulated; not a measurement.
{"formula": "Y5Ru4Pt", "space_group": "P4/mmm", "property": "relaxed structure and formation energy", "method": {"name": "r²SCAN", "program": "our DFT code", "known_error": "On alloys and other crystals with few anions or none in our tests, it missed measured formation enthalpies by 0.05 eV per atom and volumes by 1.5% on average. Its competing phases and elements may have used any of our builds. Put on one zero, their energies agreed within 0.13 meV per atom in nine of ten, but about one magnetic run in fifty ended in another state."}, "notes": ["A learned potential took the relaxation's first steps, and DFT finished it. No distortion of lower symmetry was looked for, except any that an order of spins or orbitals brings, so the crystal may be unstable against one.", "The values with spin–orbit coupling rest on a further run, with no atom moved. All the others leave it out. In our tests on six compounds, our DFT code and VASP differed by 0.01 eV per atom on average in the coupling's effect on the formation energy.", "The hull is built from a list of measured and predicted phases of these elements, in the same method. Most of those were relaxed by a learned potential and then loosely by DFT, which in a few left the potential's cell as it was.", "In our tests the cohesive energies of 22 transition metals missed by 0.4 eV per atom on average, and a compound carries its elements' errors in proportion.", "The states at the Fermi level are averaged over about 0.1 eV.", "A label such as Y1 counts that element's sites, in the structure's order.", "The formation energy is relative to hcp Y (ferromagnetic in r²SCAN, unlike the real metal; the moments lower that metal by about 40 meV per Y atom), hcp Ru and fcc Pt.", "Our list of phases has no other structure of this formula, so none was compared."], "values": {"formation_energy_eV_per_atom": -0.516, "energy_above_hull_meV_per_atom": 19, "cohesive_energy_eV_per_atom": 5.66, "band_gap_eV": 0.0, "states_at_fermi_level_per_eV_per_atom": 0.49, "unenhanced_sommerfeld_coefficient_mJ_per_K2_per_mol_of_atoms": 1.15, "density_g_per_cm3": 8.75, "volume_Å3_per_atom": 19.8, "magnetic_order": "none", "formation_energy_with_spin_orbit_eV_per_atom": -0.506, "band_gap_with_spin_orbit_eV": 0.0, "states_at_fermi_level_with_spin_orbit_per_eV_per_atom": 0.48, "dimensions_of_bonding": 3, "is_polar": false, "nearest_neighbours_Å": {"Y–Ru": 2.91, "Y–Pt": 2.99}, "neighbours": {"Y1": "8 Ru at 2.95 Å and 6 Y (2 at 3.37 and 4 at 3.42 Å)", "Y2": "8 Ru (4 at 2.94 and 4 at 2.97 Å) and 6 Y (1 at 3.35, 1 at 3.37 and 4 at 3.42 Å)", "Y3": "4 Ru at 2.91 Å, 4 Pt at 2.99 Å and 6 Y (1 at 3.35, 4 at 3.42 and 1 at 3.51 Å)", "Ru1": "8 Y (4 at 2.94 and 4 at 2.95 Å) and 6 Ru (1 at 3.38, 1 at 3.40 and 4 at 3.42 Å)", "Ru2": "8 Y (4 at 2.91 and 4 at 2.97 Å), 1 Pt at 3.37 Å and 5 Ru (1 at 3.40 and 4 at 3.42 Å)", "Pt": "8 Y at 2.99 Å, 2 Ru at 3.37 Å and 4 Pt at 3.42 Å"}, "lowest_mixture_of_other_formulas": [{"formula": "Y2RuPt", "space_group": "P4/mmm", "share_of_atoms": 0.4, "formation_energy_eV_per_atom": -0.85, "structure_is_from": "Alexandria"}, {"formula": "Y3Ru2", "space_group": "I4/mmm", "share_of_atoms": 0.375, "formation_energy_eV_per_atom": -0.331, "structure_is_by_analogy": true}, {"formula": "YRu2", "space_group": "P6_3/mmc", "share_of_atoms": 0.225, "formation_energy_eV_per_atom": -0.314, "structure_is_from": "the Materials Project"}], "energy_above_that_mixture_meV_per_atom": 19}, "structure": {"cell": {"a": 3.42, "c": 16.929}, "sites": [["Y", "1a", 0, 0, 0], ["Y", "2g", 0, 0, 0.1988], ["Y", "2g", 0, 0, 0.3964], ["Ru", "2h", 0.5, 0.5, 0.0999], ["Ru", "2h", 0.5, 0.5, 0.3009], ["Pt", "1d", 0.5, 0.5, 0.5]], "relaxed_in": "r²SCAN", "before_relaxation": {"source": "a calculated one from the Alexandria database", "space_group": "P4/mmm", "cell": {"a": 3.443, "c": 16.98}, "sites": [["Y", "1a", 0, 0, 0], ["Y", "2g", 0, 0, 0.1988], ["Y", "2g", 0, 0, 0.3967], ["Ru", "2h", 0.5, 0.5, 0.0996], ["Ru", "2h", 0.5, 0.5, 0.301], ["Pt", "1d", 0.5, 0.5, 0.5]]}}, "notes_on_the_results": {"notes": ["The relaxed crystal is itself among the listed phases, one from Alexandria.", "No lower state came from starting with parallel or opposed spins."]}, "run_times": {"relaxation_and_ground_state": ["The learned potential PET-MAD, first guess at the structure, which DFT may not use (10 atoms): 18 s on 4 vCPUs (AMD EPYC).", "Our DFT code, r²SCAN single point, 8 runs (10 atoms): from 6 s (50 k-points, spin-polarised) to 24 s (200 k-points, spin-polarised, light settings) on 4 vCPUs (AMD EPYC), summing to 1.7 min.", "Our DFT code, r²SCAN single point, 4 runs (20 atoms, spin-polarised, light settings): from 10 s (100 k-points) to 18 s (128 k-points) on 16 vCPUs (AMD EPYC), summing to 52 s.", "Our DFT code, r²SCAN relaxation (10 atoms, 256 k-points, 5 steps): 9 s on 16 vCPUs (AMD EPYC).", "Our DFT code, r²SCAN single point with band energies (10 atoms, 256 k-points, bands at 126 k-points): 10 s on 16 vCPUs (AMD EPYC).", "Our DFT code, r²SCAN single point with density of states (10 atoms, 98 k-points, 784-point k-mesh for the density of states): 15 s on 4 vCPUs (AMD EPYC).", "Our DFT code, r²SCAN+SOC single point with density of states (10 atoms, 98 k-points, 784-point k-mesh for the density of states): 22 s on 16 vCPUs (AMD EPYC).", "Together these used 34 vCPU-minutes."]}}